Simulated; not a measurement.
{"step": "cyclo[CH2CH2CH2CHCH]* → cyclo[CH2CH2CHCHCH]* + H*", "face": "Al₃Ti(110)", "about": "Part of a network of reactions for the thermal atomic layer deposition of Al3Ti on itself. The slab was cut from the crystal at rev-vdW-DF2's lattice (a = 3.833, c = 8.610 Å), and is 8.1 Å thick, with its lowest 57% of atoms held and Al outermost. In rev-vdW-DF2 it had the lowest surface energy of 23 endings of 9 low-index faces that aren't polar, each in its smallest cell, at chemical potentials midway between those of the film's equilibria with its two neighbouring solids. In rev-vdW-DF2's tests of this slab with Cl, CO and an adatom, a finer k-mesh than the energies' moved an energy of adsorption by up to 0.03 eV (1.9%), a wider cell (where the site was the same) by 0.007 eV (0.5%), and more held layers by 0.07 eV (4.5%), where the percentages are of those energies' mean size.", "method": "Plane-wave PAW DFT in our DFT code. rev-vdW-DF2 made the structures and vibrations, from starts that learned potentials proposed, and r²SCAN+rVV10, optB88-vdW and RPBE are single points on those structures. optB88-vdW is close kin to rev-vdW-DF2, so their agreement shows little, and RPBE has no dispersion, so it binds large fragments too weakly. A star marks what is adsorbed. Each fragment is alone in its cell on a clean face, where a film that grows is crowded and rough. Energies are electronic, with no zero-point energy unless they say so. The slab is Al66Ti18, with its lowest 48 atoms held, in a cell of 1.40 nm² by 25 Å, with a dipole correction. Its k-mesh is 2×2 shifted for structures and 3×3 shifted for energies, which are extrapolated from a Gaussian smearing of 0.2 eV. Each energy had a search for lower electronic states. rev-vdW-DF2's also tested for a magnet, and the other methods have spin only where it found one. Wavenumbers are with the slab held still, so by the reduced mass the stretch of a bond to one of its atoms is too low, by up to about half where that atom is much the lighter. Reactants and products are each at their lowest found, and apart, from runs that aren't among those timed here. Free molecules and solids were relaxed in rev-vdW-DF2 too, in cells and meshes of their own, and each method has one cutoff for them and the slab. Atoms count as bonded within 1.22 times the sum of their covalent radii plus 0.1 Å, and hollows of different stacking aren't told apart.", "search": "The learned potential PET-MAD began 18 scans and 40 guesses with the bonds half made, and refined the lowest, which it also tried at 24 other places. Another learned potential climbed from 32 copies of the lowest tops. DFT tried 4 of the lowest paths, and a lower one may exist. Moves between sites and conformers are taken to be faster than the step. One calculator jumped between all these structures, which is the likely cause of any warning on its trajectory's energy.", "known_errors": ["Against 15 barriers of small molecules on Ru, Rh, Ir and NiAl, derived from measurements (three are those of functionals that match molecular beams, one of them RPBE), the mean absolute error was 0.41 eV (46% of the mean size) in rev-vdW-DF2, 0.50 (55%) in r²SCAN+rVV10, 0.35 (39%) in optB88-vdW and 0.16 (18%) in RPBE. On average rev-vdW-DF2 put the 7 from the gas 0.56 eV (77%) too low, the 5 splittings on the surface 0.29 eV (31%) too low and the 3 recombinations 0.28 eV (22%) too high. In rev-vdW-DF2, 29 differences between them of over 0.2 eV (0.87 on average) were 58% off, and 86% had the right sign. So rev-vdW-DF2 missed our pass mark (0.2 eV and 25%, with differences under 50% off and 85% right in sign). RPBE met it. Trends between faces are barely tested. No measured case had a halogen, a precursor or a large ligand, or was on Mo or a silicide.", "A random 162 steps were searched again on PET-MAD alone, about three times as hard and from another seed. In rev-vdW-DF2 its top was over 0.1 eV lower (about 14% of a typical barrier) in 24, and that much higher in 11. Only 10 of the lower ones were converged saddles that lead to the products, and those were at most 0.5 eV lower.", "As a test of the program alone, VASP made r²SCAN+rVV10 single points on the same structures for 1099 steps of smaller fragments without spin. Its barriers differed from our DFT code's by a mean 0.004 eV (0.6% of their mean size), and by at most 0.03."], "outcome": "The top is a saddle that was converged on DFT's forces, with a negative curvature along its mode. DFT relaxations from its two sides gave the structures before and after it. Those could stop at 0.05 eV/Å, so either may be a shelf and no true minimum.", "top_above_the_reactants_eV": {"rev-vdW-DF2": 1.06, "r²SCAN+rVV10": 1.14, "optB88-vdW": 1.12, "RPBE": 1.33, "range": "0.27 eV, 23% of their mean size (0.08 eV without RPBE)"}, "top_above_the_free_molecule_eV": {"rev-vdW-DF2": 0.53, "r²SCAN+rVV10": 0.58, "optB88-vdW": 0.54, "RPBE": 1.47, "range": "0.94 eV, 121% of their mean size (0.05 eV without RPBE)", "signs": "agree"}, "reaction_energy_eV": {"rev-vdW-DF2": 0.22, "r²SCAN+rVV10": 0.26, "optB88-vdW": 0.24, "RPBE": 0.51, "range": "0.29 eV, 94% of their mean size (0.04 eV without RPBE)", "signs": "agree"}, "rates": {"about": "By transition-state theory, at kT/h over the highest in free energy of the top and the two sides, with no tunnelling, diffusion or count of equivalent paths. Where two fragments meet, a constant is per site, and is to be multiplied by both coverages. The adsorbate's atoms vibrate harmonically on a rigid slab, with imaginary modes and those under 50 cm⁻¹ raised to that, which understates the entropy of what is loosely bound.", "°C": [200, 300, 400], "forward": {"rev-vdW-DF2_zero_point_change_to_the_top_eV": -0.18, "rev-vdW-DF2_prefactor_over_the_top_at_300_°C_per_s": "6.7e+11", "log10_rate_constant_per_s": {"rev-vdW-DF2": [2.4, 4.1, 5.3], "r²SCAN+rVV10": [1.6, 3.4, 4.7], "optB88-vdW": [1.7, 3.5, 4.8], "RPBE": [-0.4, 1.7, 3.3], "range": [2.8, 2.4, 2.0], "range_without_RPBE": [0.8, 0.7, 0.6]}}, "backward": {"rev-vdW-DF2_zero_point_change_to_the_top_eV": -0.03, "rev-vdW-DF2_prefactor_over_the_top_at_300_°C_per_s": "1.1e+13", "log10_rate_constant_per_s": {"rev-vdW-DF2": [4.3, 5.9, 7.0], "r²SCAN+rVV10": [4.0, 5.6, 6.8], "optB88-vdW": [3.9, 5.5, 6.7], "RPBE": [4.7, 6.2, 7.2], "range": [0.8, 0.7, 0.5], "range_without_RPBE": [0.4, 0.4, 0.3]}}, "from_the_gas": {"about": "Of an ideal gas that is trapped at every collision, and then either leaves or takes this step, on 15 sites a nm².", "collisions_per_site_and_s_at_10_Pa": [9800.0, 8900.0, 8200.0], "log10_chance_per_collision": {"rev-vdW-DF2": [-8.6, -7.7, -7.1], "r²SCAN+rVV10": [-9.2, -8.2, -7.5], "optB88-vdW": [-8.7, -7.8, -7.2], "RPBE": [-18.6, -16.0, -14.1], "range": [10.0, 8.3, 7.0], "range_without_RPBE": [0.6, 0.5, 0.4]}}}, "in_rev-vdW-DF2": {"apart": {"cyclo[CH2CH2CH2CHCH]*": "no bond to the slab", "cyclo[CH2CH2CHCHCH]*": "C to 1 Al (×2)", "H*": "H to 2 Al and 1 Ti"}, "along_the_path": {"before": {"eV_against_the_top_on_the_structures_mesh": -1.03, "parting_C11–H13_Å": 1.1, "bonded": "no bond to the slab"}, "top": {"eV_against_the_top_on_the_structures_mesh": 0.0, "parting_C11–H13_Å": 1.52, "bonded": "C to 1 Al; H to 1 Al"}, "after": {"eV_against_the_top_on_the_structures_mesh": -1.15, "parting_C11–H13_Å": 2.62, "bonded": "C to 1 Al (×2); H to 2 Al and 1 Ti"}}, "at_the_top": {"bonds_to_the_slab_Å": {"C3–Al(s)": [2.19], "H13–Al(s)": [1.79]}, "own_bonds_Å": {"C1–C3": 1.43, "C3–C5": 1.54, "C5–C8": 1.56, "C1–C11": 1.42, "C8–C11": 1.53}, "bader_charge_e": -0.92, "bader_charges_e": {"C1": -0.14, "C3": -0.43, "C5": 0.04, "C8": 0.04, "C11": -0.12}, "work_function_eV": {"clean": 4.3, "with_it": 3.97}, "largest_move_of_a_slab_atom_Å": 0.17, "wavenumbers_cm-1": "1120i 61 68 76 151 176 209 295 446 620 678 758 786 830 853 878 892 967 989 1006 1047 1053 1134 1206 1214 1246 1258 1344 1371 1391 1427 1442 2912 2927 2947 2967 3032 3054 3083", "structure_Å": "C1 0.00 0.00 2.40; H2 -0.49 -0.98 2.36; C3 1.41 0.20 2.32; H4 2.08 -0.62 2.59; C5 1.69 1.60 2.89; H6 2.11 1.51 3.91; H7 2.42 2.18 2.30; C8 0.30 2.30 2.93; H9 0.00 2.56 3.96; H10 0.29 3.23 2.35; C11 -0.67 1.25 2.38; H12 -1.74 1.34 2.58; H13 -0.56 1.74 0.94; Al(s) 1.72 0.27 0.15; Al(s) -1.07 0.32 -0.02"}}, "notes": ["In RPBE the reactant lies above the free molecule at this structure, so that method's rates here mean little.", "No barrier was sought between the gas and its adsorbed state."], "notes_on_the_results": {"doubts": ["The minimum just after the top lies 0.30 eV below the products apart, so the way back from there is that much higher."]}, "run_times": ["a search for a fragment's poses with the learned potential PET-MAD (97 atoms): 641 s on 16 vCPUs (AMD EPYC).", "a search for a step's saddles with the learned potential PET-MAD (97 atoms): 2,908 s on 16 vCPUs (Intel Xeon).", "rev-vdW-DF2 search for a saddle and its ends in our DFT code, with the learned potential PET-MAD choosing the steps, 2 runs (97 atoms): 532 to 837 s each on 16 vCPUs (AMD EPYC).", "rev-vdW-DF2 relaxation of a slab in our DFT code (84 atoms): 22 s on 16 vCPUs (AMD EPYC).", "rev-vdW-DF2 single point on a slab in our DFT code, with a search for lower electronic states, 3 runs (84 to 97 atoms): 16 to 848 s each on 16 vCPUs (AMD EPYC, Intel Xeon).", "r²SCAN+rVV10 single point on a slab in our DFT code, with a search for lower electronic states, 2 runs (84 to 97 atoms): 87 to 110 s each on 16 vCPUs (AMD EPYC).", "optB88-vdW single point on a slab in our DFT code, with a search for lower electronic states, 2 runs (84 to 97 atoms): 23 to 43 s each on 16 vCPUs (AMD EPYC).", "RPBE single point on a slab in our DFT code, with a search for lower electronic states, 2 runs (84 to 97 atoms): 21 to 30 s each on 16 vCPUs (AMD EPYC).", "searches for saddles and their ends with a learned potential, and not DFT (97 atoms): 20 s on one shared H100.", "rev-vdW-DF2 force constants of an adsorbate by finite differences in our DFT code, 3 runs (97 atoms): 321 to 1,125 s each on 16 vCPUs (AMD EPYC, Intel Xeon)."]}